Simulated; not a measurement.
{"formula": "Mn5Cr3O16", "space_group": "Cm", "property": "band gap and magnetic moments under pressure", "method": {"name": "r²SCAN+U (U = 1.7 eV on Mn and 1 eV on Cr), from cells of slightly less and more volume with the shape and atoms relaxed, at 0 K", "program": "dft", "known_error": "In our tests of r²SCAN on nine mostly stiff crystals without moments, the gap's dE/d ln V was on average 1.0 eV from the measured one and its dE/dP 7 meV per GPa, though a soft crystal's error per GPa can be many times that, and those tests say nothing of a magnet's slopes."}, "notes": ["The remaining notes are on the crystal's structure and ground state.", "In our tests on oxides, the gap in r²SCAN with a U missed measured ones by 0.5 eV on average, and was about as often too wide as too narrow.", "r²SCAN+U can choose the wrong magnetic order, or give one to a crystal that really has none."], "caution": "Some of these results are doubtful; see the notes after them.", "structure": {"cell": {"a": 9.899, "b": 5.695, "c": 8.702, "beta": 90.4}, "sites": [["Mn", "2a", 0, 0, 0], ["Mn", "2a", 0.1604, 0, 0.7328], ["Mn", "2a", 0.495, 0, 0.234], ["Mn", "4b", 0.4147, 0.2484, 0.5029], ["Cr", "2a", 0.6662, 0, 0.5142], ["Cr", "4b", 0.2488, 0.2523, 0.0115], ["O", "2a", 0.1584, 0, 0.1181], ["O", "2a", 0.3022, 0, 0.8763], ["O", "2a", 0.3499, 0, 0.3728], ["O", "2a", 0.4919, 0, 0.6159], ["O", "2a", 0.6554, 0, 0.1055], ["O", "2a", 0.8322, 0, 0.397], ["O", "2a", 0.8326, 0, 0.8969], ["O", "2a", 0.9952, 0, 0.6141], ["O", "4b", 0.0674, 0.2839, 0.3747], ["O", "4b", 0.0898, 0.2172, 0.8726], ["O", "4b", 0.2428, 0.2478, 0.6098], ["O", "4b", 0.4118, 0.2447, 0.1104]], "relaxed_in": "r²SCAN+U (U = 1.7 eV on Mn and 1 eV on Cr)", "starting_structure": "a calculated one from the Materials Project"}, "values": {"gap_slope_with_pressure_meV_per_GPa": -4.6, "gap_slope_with_log_volume_eV": 0.67, "least_direct_gap_slope_with_log_volume_eV": 0.86, "log_moment_slope_with_log_volume": 0.65, "hydrostatic_bulk_modulus_GPa": 144}, "ground_state": {"method": "r²SCAN+U", "program": "dft", "energy_above_hull_meV_per_atom": 77, "band_gap_eV": 0.41, "magnetic_order": "ferromagnetic"}, "notes_on_the_results": {"notes": ["With 2% less and more volume (steps of 0.02 in ln V), and the shape and atoms relaxed, in the same magnetic order, the pressure changes by +3.03 and −2.74 GPa, which is a bulk modulus of 144 GPa. Each 1% of volume changes a by 0.26%, b by 0.26% and c by 0.48%, and the angles too.", "The r²SCAN+U gap changes by −14 meV when squeezed and by +13 meV when stretched, so dE/d ln V is 0.67 eV and dE/dP is −4.6 meV per GPa.", "The least direct gap changes by −18 meV when squeezed and by +17 meV when stretched, so its dE/d ln V is 0.86 eV and its dE/dP is −6.0 meV per GPa.", "The integral of the spin density's size, which is 1.00 μB per atom, changes by −1.26% when squeezed and by +1.36% when stretched, so d ln m/d ln V is 0.65. The net moment doesn't change.", "A slope of under 1 eV in the volume is within the method's error, so even its sign is unsure."]}, "run_times": {"this_property": ["r²SCAN+U relaxation in a fixed cell, 7 runs (24 atoms, 180 k-points, spin-polarised): from 69 s (3 steps) to 2.7 min (5 steps) on 16 vCPUs, summing to 13 min.", "r²SCAN+U single point with band energies, 3 runs (24 atoms, 180 k-points, bands at 60 k-points, spin-polarised): 53 to 73 s each on 16 vCPUs (AMD EPYC), summing to 3.0 min.", "Together these used 4.3 vCPU-hours."]}}